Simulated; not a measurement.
{"formula": "Ti4RuIr3", "space_group": "Fmmm", "property": "plasma frequency and Fermi velocity", "method": {"name": "r²SCAN", "program": "The DFT code and BoltzTraP2 26.3.1", "known_error": "In our tests on 28 metals, its plasma frequencies missed the measured ones by 13% in the median and were mostly too high, most of all in the magnets Fe and FeSn, at 1.7 and 2.6 times the measured."}, "notes": ["BoltzTraP2 interpolated the bands from 5680 irreducible k-points. The sums over the Fermi surface are at 300 K, without spin–orbit coupling. The plasma frequency is Drude's, unscreened. All electrons are taken to have one mean free path λ, which isn't calculated. Correlations that make electrons heavier are left out."], "structure": {"cell": {"a": 5.95, "b": 6.672, "c": 11.907}, "sites": [["Ti", "16j", 0.25, 0.25, 0.1241], ["Ru", "4a", 0, 0, 0], ["Ir", "4b", 0, 0, 0.5], ["Ir", "8i", 0, 0, 0.2506]], "relaxed_in": "r²SCAN", "starting_structure": "a calculated one from the Alexandria database"}, "values": {"plasma_frequency_eV": 5.4, "rms_fermi_velocity_1e5_m_per_s": 4.35, "resistivity_times_mean_free_path_1e-16_ohm_m2": 7.9, "lowest_plasma_frequency_eV": 4.39, "highest_plasma_frequency_eV": 6.76, "resistivity_times_mean_free_path_along_best_axis_1e-16_ohm_m2": 5.06, "resistivity_times_mean_free_path_along_worst_axis_1e-16_ohm_m2": 11.8}, "ground_state": {"method": "r²SCAN", "program": "dft", "energy_above_hull_meV_per_atom": 46, "magnetic_order": "none"}, "notes_on_the_results": {"notes": ["The plasma frequency is 6.76 eV along b, 4.74 along a and 4.39 along c, with a root mean square of 5.40. On their own k-mesh, these sums have 0.87 states per eV and atom at the Fermi level.", "The resistivity times λ is 5.06 × 10⁻¹⁶ Ω m² along b, 10.3 along a and 11.8 along c, with a harmonic mean of 7.90."]}, "run_times": {"this_property": ["r²SCAN single point with band energies (8 atoms, 400 k-points, bands at 129 k-points): 19 s on 4 vCPUs (AMD EPYC).", "r²SCAN single point with band energies, 13 runs (8 atoms, 400 k-points): from 12 s (bands at 296 k-points) to 20 s (bands at 1,136 k-points) on 16 vCPUs (AMD EPYC), summing to 3.4 min.", "BoltzTraP2, band interpolation and Boltzmann transport, 4 runs (8 atoms, 9 bands): from 5 s (129 irreducible k-points) to 27 s (2,032 irreducible k-points) on 4 vCPUs (AMD EPYC), summing to 47 s.", "BoltzTraP2, band interpolation and Boltzmann transport (8 atoms, 9 bands, 5,680 irreducible k-points): 2.0 min on 32 vCPUs (AMD EPYC).", "Together these used 2.0 vCPU-hours."]}}